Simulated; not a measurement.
{"series": "The intrinsic stacking fault on (1 1 1) in fcc Au(1−x)Pd(x)", "what_changes": "the composition", "about": "These values are gathered from the members' own records, and the series may have further members that aren't given here. A pair of members is compared in the methods that have both. The methods disagree on it if two put it in opposite orders, each by more than any stated margin, and it's otherwise too close to tell if one is within that margin. Signs are counted likewise. A percentage is null where the mean size is within the margin. Agreement between methods doesn't show that they're right.", "quantities": [{"quantity": "the fault's energy, in mJ/m²", "methods_and_checks": ["r²SCAN relaxed a member in our DFT code, with plane waves and PAW, and any other functional is a single point on that structure, scaled to its own volume but for HSE06 and TASK. The changes from the pure host missed their check against six measured alloys, of Cu, Ag, Ni and Ge. All fell, as measured, but five fell too far, and the median error was 91% (19 mJ/m²). In Cu that can take the energy below zero, where the measured ones stay positive. The one semiconductor was GeSi, whose measured change is within its own error. Real alloys needn't be random."], "members": [{"member": "x = 0", "r2SCAN": 30.5, "PBEsol": 33.0, "RPBE": 24.3}, {"member": "x = 0.083", "note": "Its 3 quasirandom cells span 0.5 mJ/m².", "r2SCAN": 48.6, "PBEsol": 52.0, "RPBE": 40.1, "r2SCAN in VASP": 46.7}, {"member": "x = 0.25", "note": "Its 3 quasirandom cells span 1.1 mJ/m².", "r2SCAN": 76.0, "PBEsol": 87.9, "RPBE": 62.3}, {"member": "x = 0.5", "note": "Its 3 quasirandom cells span 1.5 mJ/m².", "r2SCAN": 107.0, "PBEsol": 117.0, "RPBE": 89.3}], "agreement": {"margin": 3.0, "all methods": {"on_each_member's_sign": {"agree": 4, "disagree": 0}, "on_each_pair's_order": {"agree": 6, "disagree": 0}}, "PBEsol against r2SCAN": {"on_each_member's_sign": {"agree": 4, "disagree": 0}, "on_each_pair's_order": {"agree": 6, "disagree": 0}, "mean_difference": 6.95, "mean_absolute_difference_as_percent_of_the_mean_size": 10.6, "mean_absolute_difference_in_changes_between_members_as_percent_of_their_mean_size": 13.5}, "RPBE against r2SCAN": {"on_each_member's_sign": {"agree": 4, "disagree": 0}, "on_each_pair's_order": {"agree": 6, "disagree": 0}, "mean_difference": -11.5, "mean_absolute_difference_as_percent_of_the_mean_size": 17.6, "mean_absolute_difference_in_changes_between_members_as_percent_of_their_mean_size": 15.5}}}]}